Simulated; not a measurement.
{"formula": "NbRuSb", "space_group": "F-43m", "property": "spin–orbit splittings at the band edges", "method": {"name": "r²SCAN with spin–orbit coupling", "program": "dft", "known_error": "In our tests on 11 semiconductors with no atom heavier than tellurium, r²SCAN's split-off energies were typically 5% under the measured ones (in Carrier and Wei, arXiv:cond-mat/0403409), while its gaps are usually too narrow, and its spin splittings have had only one test against measurement (Sakano et al., arXiv:1205.3005)."}, "notes": ["The bands, and so the gap, were made self-consistent with spin–orbit coupling, with no atom moved."], "caution": "The crystal's structure or ground state is in some doubt; see the notes after the results.", "structure": {"cell": {"a": 6.162}, "sites": [["Nb", "4a", 0, 0, 0], ["Ru", "4c", 0.25, 0.25, 0.25], ["Sb", "4b", 0.5, 0.5, 0.5]], "relaxed_in": "r²SCAN", "starting_structure": "a calculated one from the Materials Project"}, "values": {"r²SCAN_gap_without_the_coupling_eV": 0.57, "r²SCAN_gap_with_the_coupling_eV": 0.55, "valence_top_at": "L", "conduction_bottom_at": "X", "valence_spin_splitting_meV": 0, "valence_spin_splitting_coefficient_α_eV_Å": "under 0.05", "conduction_spin_splitting_meV": 0, "conduction_spin_splitting_coefficient_α_eV_Å": "under 0.05"}, "ground_state": {"method": "r²SCAN", "program": "dft", "energy_above_hull_meV_per_atom": 0, "magnetic_order": "none"}, "notes_on_the_results": {"notes": ["Without the coupling, neither edge is a threefold level that lies clear of the other bands, so no split-off energy is given.", "Spins at the valence edge: the band's two branches lie within 1 meV of each other. Near L they have no splitting that is linear in k, or one with a coefficient under 0.05 eV Å.", "Spins at the conduction edge: the band's two branches lie within 1 meV of each other. Near X they have no splitting that is linear in k, or one with a coefficient under 0.05 eV Å.", "The remaining notes are on the crystal's structure and ground state.", "Without spin–orbit coupling, a narrow gap in r²SCAN of a compound of Sb, Te, Hg or Tl can be too wide as well as too narrow."]}, "run_times": {"this_property": ["r²SCAN+SOC single point with band energies (3 atoms, 6×6×6 k-mesh, with a search for the band edges): 16 s on 4 vCPUs (AMD EPYC)."]}}